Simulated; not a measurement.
{"stack_from_the_bottom_up": "NiAl(110) | Si-terminated CoSi2(111)", "subject": "The electrical resistance and the adhesion of a clean, sharp join of two conductors, as at the floor of a via in a chip's wiring.", "series": ["Sharp joins with NiAl(110) (what changes is the other conductor, and with it the match of the lattices)", "Sharp joins with Si-terminated CoSi2(111) (what changes is the other conductor, and with it the match of the lattices)"], "method": {"structure": "Plane-wave PAW r²SCAN in our DFT code, at 0 K, with a smooth cutoff centred on 510 eV and no spin–orbit coupling. The slab has 176 atoms and 95 Å², with vacuum beyond it and a dipole correction. Its crystals share one plane lattice, at which each bulk was relaxed along the normal. Each lead's outer planes keep that bulk's spacing, and the upper ones move as one block. The rest was relaxed with 8 k-points in the plane and 0.2 eV of Gaussian smearing, without spin.", "search": "The learned potentials PET-MAD-XS and PET-MAD proposed forms, in 405 relaxations and short anneals. Those varied each crystal's translation and twin, and the number of each lead's atoms at its face (by whole formula units), which come from or go to its bulk. 2 of 2 independent searches ended within 0.01 J/m² of PET-MAD's lowest. r²SCAN relaxed 7 forms, and the lowest that kept both leads' crystals whole is given. The faces, their terminations and orientation, and the repeat were chosen, and not searched. The interfaces were kept sharp, so mixing and reaction weren't tried.", "resistance": "Landauer transmission at zero bias between two semi-infinite perfect crystals, from plane-wave PAW DFT in our DFT code, in r²SCAN, PBEsol and LAK (the meta-GGA of Lebeda, Aschebrock and Kümmel), all on one structure. The junction's potential comes from a slab of 328 atoms, with about 15 Å or more of each crystal, k-points that span 38 Å or more, a Gaussian smearing of 0.1 eV and no search for lower electronic states. Each crystal's potential comes from a bulk run of its own. The plane waves fade out smoothly around 510 eV in r²SCAN, 390 eV in PBEsol and 570 eV in LAK. The conductance per area, G, is averaged over the electrons' energies at 300 K, with the atoms at rest, and is summed over 52 inequivalent k-points in r²SCAN, on a fixed mesh of 10×10. With G₁ and G₂ the perfect crystals' ballistic conductances, the specific resistance is 1/G − (1/G₁ + 1/G₂)/2, a formula that takes the arriving electrons' directions to be randomised. 1 fΩ m² is 10⁻¹⁵ Ω m².", "adhesion": "The work of adhesion parts two materials. A bare lead is left with a perfect, pure face, for which any atoms come from or go to its bulk. Each half keeps the stack's plane lattice, and was shaken and relaxed by r²SCAN, with no search for reconstructions. The energies are single points with 20 k-points and 0.15 eV of smearing, extrapolated to none, each with a search for lower electronic states, which tries other magnetic orders in r²SCAN only. PBEsol and RPBE use r²SCAN's structures, scaled evenly to their own mean volume of the two leads."}, "checks_and_errors": {"resistance": "This method missed its lab check. On sharp joins of 27 pairs of elemental metals, the main method differed from the resistances measured in cold, mostly sputtered multilayers by a factor of 1.8 on average, with 16 too high, and several off by over threefold. A magnet counted by a quarter of the sum of its two spins' resistances. Without the 4 pairs that mix most in those samples the mean factor was 1.6. Where two pairs' measurements differ by over 75%, it ordered them rightly 83% of the time. Through a layer of h-BN it was many orders of magnitude under the one measurement, whose transferred sheet may not have been in clean contact. We found no usable measurement for a conducting liner, a residue or a compound's join. As a second code, SIESTA with TBtrans repeated 88 of our smaller junctions in PBEsol, on the same structures and by the same formula. Of those, 53 had a liner or residue, and 81 were drawn at random. It gave no result on 2 more. It hadn't finished 2 more. Our DFT code's whole resistance differed from SIESTA's by a median 1.9%, and by at most 17%.", "adhesion": "Works of adhesion missed our lab check, on 12 similar pairs, nearly all with Cu. Clean cells at 0 K differed from the measurements, most of which were made hot, by 99% of their size on average (10 too high).", "our_tests_of_these_stacks": "In 12 stacks, longer leads with refined k-points moved the resistance by under 4%, but by 9% through graphene. In eight, denser k-points moved the work by under 1%. Relaxing 4 Å more of each lead moved the work by up to 3%, and the resistance by up to 4% in six joins and by 5, 9 and 21% through three crystalline films. In 12 joins drawn at random, a search of twice the effort from another seed found a form over 0.01 J/m² lower once, by 0.02 J/m². Another orientation can change both values far more. ", "limits": "A real join is often rough, mixed or contaminated. A small repeat has no widely spaced misfit dislocations, and fixes the crystals' orientation and strain."}, "layers_in_r²SCAN": {"lower NiAl": {"crystal": "CsCl type", "surface_cells": 8, "principal_strains_in_the_plane_percent": [2.8, 0.0], "strain_along_the_normal_percent": -0.8}, "upper CoSi2": {"crystal": "fluorite", "surface_cells": 8, "principal_strains_in_the_plane_percent": [0.0, -2.6], "strain_along_the_normal_percent": 1.1, "least_angle_between_its_closest_rows_and_those_of_the_crystal_below_deg": 9}, "atoms_added_to_the_lower_and_the_upper_lead's_perfect_face": [0, 0]}, "resistance": {"by_method": {"r²SCAN": {"specific_resistance_fOhm_m2": 2.65, "conductance_per_fOhm_m2": 0.2682, "perfect_crystal's_ballistic_conductance_per_fOhm_m2": {"lower NiAl": 1.03, "upper CoSi2": 0.839}, "percent_of_channels_reflected": {"lower NiAl": 74.0, "upper CoSi2": 68.1}, "percent_that_must_reflect_for_want_of_a_channel_at_the_same_wavevector_of_this_cell": {"lower NiAl": 19.0, "upper CoSi2": 1.0}, "change_in_the_resistance_on_every_other_k_point_percent": 1.7}, "PBEsol": {"specific_resistance_fOhm_m2": 2.53, "conductance_per_fOhm_m2": 0.2771, "perfect_crystal's_ballistic_conductance_per_fOhm_m2": {"lower NiAl": 1.03, "upper CoSi2": 0.843}, "percent_of_channels_reflected": {"lower NiAl": 73.2, "upper CoSi2": 67.1}, "percent_that_must_reflect_for_want_of_a_channel_at_the_same_wavevector_of_this_cell": {"lower NiAl": 19.0, "upper CoSi2": 1.0}, "change_in_the_resistance_on_every_other_k_point_percent": 1.6}, "LAK": {"specific_resistance_fOhm_m2": 2.76, "conductance_per_fOhm_m2": 0.2602, "perfect_crystal's_ballistic_conductance_per_fOhm_m2": {"lower NiAl": 1.02, "upper CoSi2": 0.834}, "percent_of_channels_reflected": {"lower NiAl": 74.5, "upper CoSi2": 68.8}, "percent_that_must_reflect_for_want_of_a_channel_at_the_same_wavevector_of_this_cell": {"lower NiAl": 19.0, "upper CoSi2": 1.0}, "change_in_the_resistance_on_every_other_k_point_percent": 1.9}}, "range_across_methods_as_percent_of_their_mean": 8.4, "what_it_adds_to_a_via_of_10_by_10_nm_in_r²SCAN_ohm": 26.5, "specific_resistance_if_the_join_scattered_every_electron_at_random_from_r²SCAN's_leads_fOhm_m2": 1.08}, "adhesion": {"lower NiAl | upper CoSi2": {"work_of_adhesion_J_m2": {"r²SCAN": 2.52, "PBEsol": 2.68, "RPBE": 2.0}, "work_functions_of_the_parted_faces_in_r²SCAN_eV": {"lower half": 4.85, "upper half": 5.18}}}, "other_low_forms": [{"r²SCAN_energy_over_the_given_form_J_m2": 0.007, "r²SCAN_specific_resistance_fOhm_m2": 2.25}], "with_copper_for_comparison": {"Cu(111) | NiAl(110)": {"specific_resistance_fOhm_m2": {"r²SCAN": 0.364, "PBEsol": 0.358, "LAK": 0.374}, "work_of_adhesion_J_m2": {"r²SCAN": 2.78, "PBEsol": 2.93, "RPBE": 2.12}}, "Cu(111) | Si-terminated CoSi2(111)": {"specific_resistance_fOhm_m2": {"r²SCAN": 1.72, "PBEsol": 1.65, "LAK": 1.78}, "work_of_adhesion_J_m2": {"r²SCAN": 2.65, "PBEsol": 2.8, "RPBE": 1.95}}}, "bonds_and_charges_in_r²SCAN": {"lower NiAl | upper CoSi2": {"about": "The lower NiAl's first layer here also takes in atoms from beneath its outermost ones, and the spacing counts from the mean height of them all.", "their_ranges_of_heights_A": [1.2, 0.47], "pairs_of_the_two_materials": {"Al-Si": {"shortest_A": 2.43, "within_2.78_A": {"per_nm2": 9.4, "mean_A": 2.54}}, "Al-Co": {"shortest_A": 2.59, "within_3.01_A": {"per_nm2": 7.3, "mean_A": 2.73}}, "Ni-Si": {"shortest_A": 2.2, "within_2.89_A": {"per_nm2": 13.6, "mean_A": 2.4}}, "Ni-Co": {"shortest_A": 2.6, "within_3.12_A": {"per_nm2": 10.5, "mean_A": 2.77}}}, "atoms_at_the_interface": {"lower NiAl": {"Al": {"atoms": 8, "mean_bader_charge_e": 1.87}, "Ni": {"atoms": 8, "mean_bader_charge_e": -1.42}}, "upper CoSi2": {"Si": {"atoms": 8, "mean_bader_charge_e": 0.25}, "Co": {"atoms": 1, "mean_bader_charge_e": -0.87}}}}, "the leads' deeper relaxed planes": {"lower NiAl": {"Al": {"atoms": 16, "mean_bader_charge_e": 1.88}, "Ni": {"atoms": 16, "mean_bader_charge_e": -1.9}}, "upper CoSi2": {"Si": {"atoms": 24, "mean_bader_charge_e": 0.59}, "Co": {"atoms": 8, "mean_bader_charge_e": -1.2}}}, "net_bader_charge_e_per_nm2": {"lower NiAl": 3.2, "upper CoSi2": -3.2}}, "structure": {"about": "The relaxed slab. Its first 32 atoms and its next 48 are perfect crystal, which the lower and the upper lead continue.", "cell_A": [[9.7212, 0.0, 0.0], [-1.5738, 9.8057, 0.0], [0.0, 0.0, 34.0]], "atoms_A": [["Al", 6.701, 3.677, 8.508], ["Al", -1.18, 7.354, 8.508], ["Al", 2.234, 1.226, 8.508], ["Al", 4.074, 4.903, 8.508], ["Al", 5.914, 8.58, 8.508], ["Al", -0.393, 2.451, 8.508], ["Al", 1.447, 6.129, 8.508], ["Al", 4.861, 0.0, 8.508], ["Ni", 4.467, 2.451, 8.508], ["Ni", 6.307, 6.129, 8.508], ["Ni", 0.0, 0.0, 8.508], ["Ni", 1.84, 3.677, 8.508], ["Ni", 3.68, 7.354, 8.508], ["Ni", 7.094, 1.226, 8.508], ["Ni", -0.787, 4.903, 8.508], ["Ni", 1.053, 8.58, 8.508], ["Al", 5.781, 1.839, 6.5], ["Al", 7.621, 5.516, 6.5], ["Al", -0.26, 9.193, 6.5], ["Al", 3.154, 3.064, 6.5], ["Al", 4.994, 6.741, 6.5], ["Al", 8.408, 0.613, 6.5], ["Al", 0.527, 4.29, 6.5], ["Al", 2.367, 7.967, 6.5], ["Ni", 3.547, 0.613, 6.5], ["Ni", 5.387, 4.29, 6.5], ["Ni", 7.227, 7.967, 6.5], ["Ni", 0.92, 1.839, 6.5], ["Ni", 2.76, 5.516, 6.5], ["Ni", 4.6, 9.193, 6.5], ["Ni", 8.014, 3.064, 6.5], ["Ni", 0.133, 6.741, 6.5], ["Si", 8.2, 5.111, 22.536], ["Si", 4.751, 3.885, 22.536], ["Si", 1.302, 2.659, 22.536], ["Si", 7.575, 1.434, 22.536], ["Si", 4.126, 0.208, 22.536], ["Si", -0.896, 8.788, 22.536], ["Si", 5.376, 7.562, 22.536], ["Si", 1.927, 6.337, 22.536], ["Co", 8.927, 3.09, 23.335], ["Co", 5.479, 1.864, 23.335], ["Co", 2.03, 0.638, 23.335], ["Co", 6.729, 9.218, 23.335], ["Co", 3.28, 7.993, 23.335], ["Co", -0.169, 6.767, 23.335], ["Co", 6.104, 5.541, 23.335], ["Co", 2.655, 4.316, 23.335], ["Si", 6.831, 3.52, 24.135], ["Si", 3.383, 2.295, 24.135], ["Si", -0.066, 1.069, 24.135], ["Si", 4.632, 9.649, 24.135], ["Si", 1.184, 8.423, 24.135], ["Si", 7.456, 7.197, 24.135], ["Si", 4.008, 5.972, 24.135], ["Si", 0.559, 4.746, 24.135], ["Si", -0.17, 6.773, 25.639], ["Si", 6.103, 5.547, 25.639], ["Si", 2.654, 4.321, 25.639], ["Si", 8.926, 3.096, 25.639], ["Si", 5.478, 1.87, 25.639], ["Si", 2.029, 0.644, 25.639], ["Si", 6.728, 9.224, 25.639], ["Si", 3.279, 7.998, 25.639], ["Co", 0.558, 4.752, 26.439], ["Co", 6.83, 3.526, 26.439], ["Co", 3.381, 2.3, 26.439], ["Co", -0.067, 1.075, 26.439], ["Co", 4.631, 9.655, 26.439], ["Co", 1.183, 8.429, 26.439], ["Co", 7.455, 7.203, 26.439], ["Co", 4.006, 5.977, 26.439], ["Si", 8.183, 5.182, 27.238], ["Si", 4.734, 3.956, 27.238], ["Si", 1.285, 2.731, 27.238], ["Si", 7.558, 1.505, 27.238], ["Si", 4.109, 0.279, 27.238], ["Si", -0.914, 8.859, 27.238], ["Si", 5.359, 7.634, 27.238], ["Si", 1.91, 6.408, 27.238], ["Al", -0.331, 9.146, 14.459], ["Al", 3.238, 2.744, 14.628], ["Al", 4.913, 6.756, 14.562], ["Al", 8.436, 0.689, 14.476], ["Al", 0.602, 4.402, 14.651], ["Al", 2.224, 7.967, 14.373], ["Al", 5.912, 1.908, 14.395], ["Al", 7.683, 5.603, 14.522], ["Ni", 7.138, 7.974, 14.476], ["Ni", 0.794, 1.789, 14.549], ["Ni", 2.916, 5.346, 14.529], ["Ni", 4.729, 9.171, 14.657], ["Ni", 8.059, 3.147, 14.38], ["Ni", 0.089, 6.833, 14.329], ["Ni", 4.233, 0.434, 15.531], ["Ni", 5.559, 4.356, 14.51], ["Al", 8.469, 7.364, 12.444], ["Al", 2.225, 1.177, 12.557], ["Al", 4.108, 4.9, 12.522], ["Al", 5.876, 8.601, 12.526], ["Al", -0.347, 2.473, 12.483], ["Al", 1.511, 6.057, 12.526], ["Al", 4.833, 0.024, 12.644], ["Al", 6.719, 3.729, 12.451], ["Ni", 6.281, 6.163, 12.541], ["Ni", 9.707, -0.001, 12.496], ["Ni", 1.903, 3.598, 12.68], ["Ni", 3.668, 7.357, 12.522], ["Ni", 7.13, 1.258, 12.496], ["Ni", -0.734, 4.92, 12.556], ["Ni", 0.993, 8.524, 12.411], ["Ni", 4.482, 2.501, 12.519], ["Al", 7.627, 5.524, 10.512], ["Al", -0.28, 9.194, 10.477], ["Al", 3.148, 3.06, 10.53], ["Al", 4.992, 6.754, 10.511], ["Al", 8.405, 0.622, 10.494], ["Al", 0.56, 4.279, 10.538], ["Al", 2.379, 7.961, 10.498], ["Al", 5.777, 1.846, 10.511], ["Ni", 5.377, 4.305, 10.501], ["Ni", 7.197, 7.984, 10.49], ["Ni", 0.945, 1.844, 10.498], ["Ni", 2.777, 5.512, 10.49], ["Ni", 4.57, 9.207, 10.545], ["Ni", 8.039, 3.077, 10.493], ["Ni", 0.156, 6.719, 10.522], ["Ni", 3.552, 0.595, 10.562], ["Si", 5.48, 1.834, 16.789], ["Si", 2.026, 0.781, 16.318], ["Si", 6.631, 9.047, 16.459], ["Si", 3.425, 8.027, 16.488], ["Si", -0.146, 6.625, 16.503], ["Si", 6.09, 5.468, 16.517], ["Si", 2.646, 4.293, 16.544], ["Si", 9.04, 2.999, 16.397], ["Co", 4.631, 9.629, 17.307], ["Co", 1.188, 8.438, 16.725], ["Co", 7.483, 7.069, 17.079], ["Co", 4.021, 5.965, 17.011], ["Co", 0.581, 4.655, 17.233], ["Co", 6.878, 3.457, 16.901], ["Co", 3.378, 2.251, 17.184], ["Co", -0.084, 0.946, 16.987], ["Si", 4.044, 0.176, 17.988], ["Si", -0.874, 8.763, 17.864], ["Si", 5.393, 7.554, 17.991], ["Si", 1.925, 6.393, 17.893], ["Si", 8.197, 5.066, 17.952], ["Si", 4.747, 3.922, 17.935], ["Si", 1.276, 2.619, 17.976], ["Si", 7.634, 1.456, 17.946], ["Si", 6.855, 3.448, 19.39], ["Si", 3.386, 2.228, 19.49], ["Si", -0.041, 0.968, 19.387], ["Si", 4.652, 9.584, 19.536], ["Si", 1.182, 8.35, 19.382], ["Si", 7.483, 7.111, 19.416], ["Si", 4.023, 5.911, 19.419], ["Si", 0.579, 4.67, 19.5], ["Co", 7.604, 1.45, 20.211], ["Co", 4.093, 0.178, 20.236], ["Co", -0.883, 8.77, 20.164], ["Co", 5.389, 7.54, 20.234], ["Co", 1.933, 6.361, 20.173], ["Co", 8.184, 5.096, 20.218], ["Co", 4.768, 3.892, 20.195], ["Co", 1.284, 2.631, 20.24], ["Si", 5.48, 1.856, 21.031], ["Si", 2.007, 0.621, 21.054], ["Si", 6.752, 9.216, 21.032], ["Si", 3.287, 7.978, 21.054], ["Si", -0.171, 6.759, 21.041], ["Si", 6.105, 5.535, 21.056], ["Si", 2.658, 4.321, 21.026], ["Si", 8.926, 3.096, 21.057]]}, "run_times": ["r²SCAN relaxation of a bulk crystal, in our DFT code, 2 runs (2 to 3 atoms): 5 to 10 s each on 8 vCPUs (AMD EPYC).", "r²SCAN relaxation of the bulk crystals on their common plane lattice, in our DFT code (2 atoms): 54 s on 16 vCPUs (AMD EPYC).", "search for the stack's forms with the learned potentials PET-MAD-XS and PET-MAD, 2 runs (176 atoms): 1,424 to 1,520 s each on 16 vCPUs (AMD EPYC).", "r²SCAN relaxation of the stack, in our DFT code, 7 runs (172 to 176 atoms): 129 to 271 s each on 32 vCPUs (AMD EPYC, AMD EPYC 9755, Intel Xeon).", "r²SCAN single point of a strained bulk crystal, in our DFT code, 2 runs (2 to 3 atoms): 45 to 202 s each on 16 vCPUs (AMD EPYC, Intel Xeon).", "r²SCAN single point, in our DFT code, 2 runs (176 atoms): 917 to 3,944 s each on 32 vCPUs (AMD EPYC, Intel Xeon).", "r²SCAN relaxation of one of the parted halves, in our DFT code, 2 runs (80 to 96 atoms): 92 to 143 s each on 16 vCPUs (AMD EPYC, Intel Xeon).", "r²SCAN single point, in our DFT code, 2 runs (80 to 96 atoms): 577 to 1,734 s each on 16 vCPUs (AMD EPYC, Intel Xeon).", "PBEsol relaxation of a bulk crystal, in our DFT code (2 atoms): 7 s on 16 vCPUs (AMD EPYC).", "PBEsol relaxation of a bulk crystal, in our DFT code (3 atoms): 8 s on 8 vCPUs (AMD EPYC).", "PBEsol single point, in our DFT code, 2 runs (80 to 96 atoms): 459 to 503 s each on 16 vCPUs (Intel Xeon, Intel Xeon 6975P-C).", "RPBE relaxation of a bulk crystal, in our DFT code (2 atoms): 10 s on 16 vCPUs (AMD EPYC).", "RPBE relaxation of a bulk crystal, in our DFT code (3 atoms): 11 s on 8 vCPUs (AMD EPYC).", "RPBE single point, in our DFT code, 2 runs (80 to 96 atoms): 343 to 351 s each on 16 vCPUs (AMD EPYC).", "PBEsol single point, in our DFT code (176 atoms): 464 s on 32 vCPUs (AMD EPYC).", "RPBE single point, in our DFT code (176 atoms): 901 s on 32 vCPUs (Intel Xeon).", "r²SCAN transmission in our DFT code, 2 runs (328 atoms): 141 to 143 s each on one H100.", "PBEsol transmission in our DFT code (328 atoms): 93 s on one H100.", "LAK transmission in our DFT code (328 atoms): 177 s on one H100."]}